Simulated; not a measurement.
{"formula": "SrCa4Te5", "space_group": "I4/mmm", "property": "spin–orbit splittings at the band edges", "method": {"name": "r²SCAN with spin–orbit coupling", "program": "dft", "known_error": "In our tests on 11 semiconductors with no atom heavier than tellurium, r²SCAN's split-off energies were typically 5% under the measured ones (in Carrier and Wei, arXiv:cond-mat/0403409), while its gaps are usually too narrow, and its spin splittings have had only one test against measurement (Sakano et al., arXiv:1205.3005)."}, "notes": ["The bands, and so the gap, were made self-consistent with spin–orbit coupling, with no atom moved.", "The crystal has an inversion, which with time reversal keeps every level twofold, so no band's spins are split.", "Coordinates of k are in the reciprocal axes of the conventional cell.", "The remaining notes are on the crystal's structure and ground state.", "The gap in r²SCAN+rVV10 is typically 20 to 30% too narrow, by our tests.", "With spin–orbit coupling a gap in r²SCAN+rVV10 is usually too narrow, so it needn't be nearer the real one than the gap without."], "structure": {"cell": {"a": 4.542, "c": 32.041}, "sites": [["Sr", "2a", 0, 0, 0], ["Ca", "4e", 0, 0, 0.2011], ["Ca", "4e", 0, 0, 0.3987], ["Te", "2b", 0, 0, 0.5], ["Te", "4e", 0, 0, 0.1026], ["Te", "4e", 0, 0, 0.2997]], "relaxed_in": "r²SCAN+rVV10", "starting_structure": "a calculated one from the Alexandria database"}, "values": {"r²SCAN_gap_without_the_coupling_eV": 1.95, "r²SCAN_gap_with_the_coupling_eV": 1.67, "valence_top_at": "Γ", "conduction_bottom_at": "zone-boundary point k = (0, 0, 1)", "valence_spin_splitting_meV": 0, "valence_spin_splitting_coefficient_α_eV_Å": 0, "conduction_spin_splitting_meV": 0, "conduction_spin_splitting_coefficient_α_eV_Å": 0}, "ground_state": {"method": "r²SCAN+rVV10", "program": "dft", "energy_above_hull_meV_per_atom": 11, "magnetic_order": "none"}, "notes_on_the_results": {"notes": ["Without the coupling, the valence edge at Γ has three levels within 12 meV. With it, the second pair of levels there lies 8.5 meV lower than the first, and the third 519 meV lower. The closest fit to one threefold level has a split-off energy of 514 meV. That doesn't count as a value, since without the coupling another level lies 487 meV lower, and the coupling here may be strong enough to mingle the two.", "Without the coupling, the conduction edge isn't a threefold level that lies clear of the other bands, so it gets no split-off energy."]}, "run_times": {"this_property": ["r²SCAN single point, 2 runs (10 atoms): 8 s (25 k-points) and 13 s (128 k-points) on 4 vCPUs (AMD EPYC).", "r²SCAN single point with band energies, 3 runs (10 atoms, 25 k-points): from 10 s (bands at 6 k-points) to 19 s (bands at 49 k-points) on 4 vCPUs (AMD EPYC), summing to 42 s.", "r²SCAN+SOC single point with band energies (10 atoms, 25 k-points, with a search for the band edges over many further k-points): 12 s on 16 vCPUs (AMD EPYC).", "Together these used 7.4 vCPU-minutes."]}}